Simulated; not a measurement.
{"step": "CHCHCH* → CHCHC* + H*", "face": "θ-CuAl₂(101)", "about": "Part of a network of reactions for the thermal atomic layer deposition of CuAl2 on itself. The slab was cut from the crystal at rev-vdW-DF2's lattice (a = 6.044, c = 4.870 Å), and is 6.3 Å thick, with its lowest 42% of atoms held and Al and Cu outermost. In rev-vdW-DF2 its surface energy is 20% above that of the lowest face that was tried, (001), at chemical potentials midway between those of the film's equilibria with its two neighbouring solids. In rev-vdW-DF2's tests of this slab with Cl, CO and an adatom, a finer k-mesh than the energies' moved an energy of adsorption by up to 0.03 eV (2.5%), a wider cell (where the site was the same) by 0.01 eV (1.1%), and more held layers by 0.11 eV (10.4%), where the percentages are of those energies' mean size. By rev-vdW-DF2's static energies this ending would take up more Al even at the film's Al-poor limit, so a lone fragment here binds to a face that would probably be partly covered. The film is taken to be this form of the crystal, though it may grow in another, or be amorphous.", "method": "Plane-wave PAW DFT in our DFT code. rev-vdW-DF2 made the structures and vibrations, from starts that learned potentials proposed, and r²SCAN+rVV10, optB88-vdW and RPBE are single points on those structures. optB88-vdW is close kin to rev-vdW-DF2, so their agreement shows little, and RPBE has no dispersion, so it binds large fragments too weakly. A star marks what is adsorbed. Each fragment is alone in its cell on a clean face, where a film that grows is crowded and rough. Energies are electronic, with no zero-point energy unless they say so. The slab is Al48Cu24, with its lowest 30 atoms held, in a cell of 1.41 nm² by 22.5 Å, with a dipole correction. Its k-mesh is 2×2 shifted for structures and 3×3 shifted for energies, which are extrapolated from a Gaussian smearing of 0.2 eV. Each energy had a search for lower electronic states. rev-vdW-DF2's also tested for a magnet, and the other methods have spin only where it found one. Wavenumbers are with the slab held still, so by the reduced mass the stretch of a bond to one of its atoms is too low, by up to about half where that atom is much the lighter. Reactants and products are each at their lowest found, and apart, from runs that aren't among those timed here. Atoms count as bonded within 1.22 times the sum of their covalent radii plus 0.1 Å, and hollows of different stacking aren't told apart.", "search": "The learned potential PET-MAD began 18 scans and 40 guesses with the bonds half made, and refined the lowest, which it also tried at 24 other places. Another learned potential climbed from 32 copies of the lowest tops. DFT tried 3 of the lowest paths, and a lower one may exist. Moves between sites and conformers are taken to be faster than the step. One calculator jumped between all these structures, which is the likely cause of any warning on its trajectory's energy.", "known_errors": ["Against 15 barriers of small molecules on Ru, Rh, Ir and NiAl, derived from measurements (three are those of functionals that match molecular beams, one of them RPBE), the mean absolute error was 0.41 eV (46% of the mean size) in rev-vdW-DF2, 0.50 (55%) in r²SCAN+rVV10, 0.35 (39%) in optB88-vdW and 0.16 (18%) in RPBE. On average rev-vdW-DF2 put the 7 from the gas 0.56 eV (77%) too low, the 5 splittings on the surface 0.29 eV (31%) too low and the 3 recombinations 0.28 eV (22%) too high. In rev-vdW-DF2, 29 differences between them of over 0.2 eV (0.87 on average) were 58% off, and 86% had the right sign. So rev-vdW-DF2 missed our pass mark (0.2 eV and 25%, with differences under 50% off and 85% right in sign). RPBE met it. Trends between faces are barely tested. No measured case had a halogen, a precursor or a large ligand, or was on Mo or a silicide.", "A random 162 steps were searched again on PET-MAD alone, about three times as hard and from another seed. In rev-vdW-DF2 its top was over 0.1 eV lower (about 14% of a typical barrier) in 24, and that much higher in 11. Only 10 of the lower ones were converged saddles that lead to the products, and those were at most 0.5 eV lower.", "As a test of the program alone, VASP made r²SCAN+rVV10 single points on the same structures for 1099 steps of smaller fragments without spin. Its barriers differed from our DFT code's by a mean 0.004 eV (0.6% of their mean size), and by at most 0.03."], "outcome": "The top is a saddle that was converged on DFT's forces, with a negative curvature along its mode. DFT relaxations from its two sides gave the structures before and after it. Those could stop at 0.05 eV/Å, so either may be a shelf and no true minimum.", "top_above_the_reactants_eV": {"rev-vdW-DF2": 1.23, "r²SCAN+rVV10": 1.17, "optB88-vdW": 1.34, "RPBE": 1.44, "range": "0.27 eV, 21% of their mean size (0.17 eV without RPBE)"}, "reaction_energy_eV": {"rev-vdW-DF2": 0.17, "r²SCAN+rVV10": 0.05, "optB88-vdW": 0.21, "RPBE": 0.38, "range": "0.33 eV, 163% of their mean size (0.16 eV without RPBE)", "signs": "agree"}, "rates": {"about": "By transition-state theory, at kT/h over the highest in free energy of the top and the two sides, with no tunnelling, diffusion or count of equivalent paths. Where two fragments meet, a constant is per site, and is to be multiplied by both coverages. The adsorbate's atoms vibrate harmonically on a rigid slab, with imaginary modes and those under 50 cm⁻¹ raised to that, which understates the entropy of what is loosely bound.", "°C": [200, 300, 400], "forward": {"rev-vdW-DF2_zero_point_change_to_the_top_eV": -0.2, "rev-vdW-DF2_prefactor_over_the_top_at_300_°C_per_s": "7.6e+12", "log10_rate_constant_per_s": {"rev-vdW-DF2": [1.8, 3.8, 5.2], "r²SCAN+rVV10": [2.4, 4.3, 5.7], "optB88-vdW": [0.7, 2.9, 4.4], "RPBE": [-0.4, 2.0, 3.7], "range": [2.8, 2.3, 2.0], "range_without_RPBE": [1.7, 1.4, 1.3]}}, "backward": {"rev-vdW-DF2_zero_point_change_to_the_top_eV": -0.08, "rev-vdW-DF2_prefactor_over_the_top_at_300_°C_per_s": "1.1e+13", "log10_rate_constant_per_s": {"rev-vdW-DF2": [2.5, 4.4, 5.7], "r²SCAN+rVV10": [1.8, 3.8, 5.2], "optB88-vdW": [1.7, 3.8, 5.2], "RPBE": [2.6, 4.4, 5.8], "range": [0.9, 0.6, 0.6], "range_without_RPBE": [0.8, 0.6, 0.5]}}}, "in_rev-vdW-DF2": {"apart": {"CHCHCH*": "C to 2 Al; C to 1 Al and 1 Cu", "CHCHC*": "C to 3 Al; C to 1 Cu; C to 1 Al and 1 Cu", "H*": "H to 1 Al and 1 Cu"}, "along_the_path": {"before": {"eV_against_the_top_on_the_structures_mesh": -0.7, "parting_C5–H6_Å": 1.12, "bonded": "C to 1 Al and 1 Cu; C to 1 Cu; C to 3 Al"}, "top": {"eV_against_the_top_on_the_structures_mesh": 0.0, "parting_C5–H6_Å": 1.61, "bonded": "C to 1 Al and 1 Cu; C to 1 Cu; C to 3 Al; H to 2 Al and 1 Cu"}, "after": {"eV_against_the_top_on_the_structures_mesh": -1.0, "parting_C5–H6_Å": 3.05, "bonded": "C to 1 Al and 1 Cu; C to 1 Cu; C to 3 Al; H to 1 Al and 1 Cu"}}, "at_the_top": {"bonds_to_the_slab_Å": {"C1–Al(s)": [1.97], "C1–Cu(s)": [2.19], "C3–Cu(s)": [2.3], "C5–Al(s)": [2.07, 2.08, 2.11], "H6–Cu(s)": [1.8], "H6–Al(s)": [1.97, 1.98]}, "own_bonds_Å": {"C1–H2": 1.1, "C1–C3": 1.4, "C3–H4": 1.1, "C3–C5": 1.47}, "bader_charge_e": -2.68, "bader_charges_e": {"C1": -0.78, "H2": 0.03, "C3": -0.09, "H4": 0.02, "C5": -1.61, "H6": -0.26}, "work_function_eV": {"clean": 4.6, "with_it": 4.44}, "d_band_centre_of_the_bonded_atoms_when_clean_eV": -3.3, "largest_move_of_a_slab_atom_Å": 0.79, "wavenumbers_cm-1": "1112i 207 255 320 335 409 468 642 688 735 902 917 977 1132 1264 1342 2933 3034", "structure_Å": "C1 0.00 0.00 1.27; H2 0.63 -0.02 2.17; C3 -0.96 -1.01 1.15; H4 -0.98 -1.79 1.94; C5 -2.00 -1.13 0.11; H6 -3.55 -1.06 0.55; Cu(s) 0.86 -1.38 -0.20; Al(s) -0.12 1.44 -0.06; Al(s) -1.19 -1.32 -1.83; Al(s) -3.10 0.47 -0.59; Al(s) -3.10 -2.88 -0.09; Cu(s) -5.13 -1.33 -0.26"}}, "notes_on_the_results": {"doubts": ["CHCHCH* moves an atom of the slab by 1.05 Å, so it doesn't simply lie on the face as that was cut.", "The top moves an atom of the slab by 0.79 Å, so it doesn't simply lie on the face as that was cut."]}, "run_times": ["a search for a fragment's poses with the learned potential PET-MAD (78 atoms): 561 s on 16 vCPUs (Intel Xeon).", "a search for a step's saddles with the learned potential PET-MAD (78 atoms): 582 s on 16 vCPUs (Intel Xeon).", "rev-vdW-DF2 search for a saddle and its ends in our DFT code, with the learned potential PET-MAD choosing the steps (78 atoms): 696 s on 16 vCPUs (AMD EPYC).", "rev-vdW-DF2 relaxation of a slab in our DFT code (72 atoms): 53 s on 16 vCPUs (Intel Xeon).", "rev-vdW-DF2 single point on a slab in our DFT code, with a search for lower electronic states, 3 runs (72 to 78 atoms): 18 to 613 s each on 16 vCPUs (AMD EPYC, Intel Xeon).", "r²SCAN+rVV10 single point on a slab in our DFT code, with a search for lower electronic states, 2 runs (72 to 78 atoms): 152 to 327 s each on 16 vCPUs (Intel Xeon).", "optB88-vdW single point on a slab in our DFT code, with a search for lower electronic states, 2 runs (72 to 78 atoms): 28 to 114 s each on 16 vCPUs (AMD EPYC, Intel Xeon).", "RPBE single point on a slab in our DFT code, with a search for lower electronic states, 2 runs (72 to 78 atoms): 21 to 57 s each on 16 vCPUs (AMD EPYC, Intel Xeon).", "searches for saddles and their ends with a learned potential, and not DFT (78 atoms): 14 s on one shared H100.", "rev-vdW-DF2 force constants of an adsorbate by finite differences in our DFT code (78 atoms): 385 s on 16 vCPUs (AMD EPYC)."]}